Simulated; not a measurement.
{"formula": "TiAu", "space_group": "P4/nmm", "property": "relaxed structure and ground state", "method": {"name": "rev-vdW-DF2", "program": "VASP 6.6.1", "in_general": "The crystal is relaxed with density functional theory in VASP, a plane-wave PAW code, using rev-vdW-DF2, a nonlocal van der Waals functional, with spin. DFT starts from a learned potential's guess (PET-MAD or PET-OMat) where that lies near the starting structure, and from the starting structure too where the guess goes far. A few collinear magnetic orders are tried wherever a moment survives, and the relaxation keeps the starting symmetry unless such an order lowers it. All this is at 0 K, for perfectly ordered crystals, without zero-point energy, spin–orbit coupling or a Hubbard U. VASP gives the energies, forces and stresses, and our own optimiser moves the atoms and the cell, with the stress corrected for the finite cutoff."}, "structure": {"origin_choice": 2, "cell": {"a": 3.329, "c": 6.059}, "sites": [["Ti", "2c", 0.25, 0.25, 0.1348], ["Au", "2c", 0.25, 0.25, 0.6405]], "relaxed_in": "rev-vdW-DF2", "starting_structure": "a calculated one from the Materials Project", "before_relaxation": {"space_group": "P4/nmm", "origin_choice": 2, "cell": {"a": 3.322, "c": 6.103}, "sites": [["Ti", "2c", 0.25, 0.25, 0.1355], ["Au", "2c", 0.25, 0.25, 0.6397]]}}, "values": {"volume_Å3_per_atom": 16.79, "density_g_per_cm3": 12.11, "formation_energy_eV_per_atom": -0.46, "band_gap_eV": 0.0, "magnetic_order": "none"}, "notes_on_the_results": {"notes": ["Relaxed TiAu: space group P4/nmm, 4 atoms in the primitive cell, 16.79 Å³ per atom, 12.11 g/cm³", "Neighbours: Ti has 6 Au (4 at 2.72, 1 at 2.99 and 1 at 3.06 Å) and 8 Ti (4 at 2.87 and 4 at 3.33 Å). Au has 6 Ti (4 at 2.72, 1 at 2.99 and 1 at 3.06 Å) and 4 Au at 2.91 Å.", "Formation energy: −0.460 eV per atom, from ω-Ti (space group P6/mmm; rev-vdW-DF2 puts this form 11 meV per atom lower than hcp Ti) and fcc Au (space group Fm-3m).", "Magnetism: no moments. No lower state came from starting with parallel spins.", "Band gap (rev-vdW-DF2): none, so it is a metal. The density of states at the Fermi level, averaged over about 0.1 eV, is 0.51 per eV per atom."]}, "run_times": {"this_calculation": ["VASP, rev-vdW-DF2 single point, 3 runs (4 atoms, light settings): from 23 s (64 k-points, spin-polarised) to 43 s (384 k-points, spin-polarised) on 16 vCPUs, summing to 99 s.", "The learned potential PET-OMat, finite-difference Hessian to precondition DFT's relaxation, 2 runs (4 atoms): 10 s each on 4 vCPUs (AMD EPYC).", "VASP, rev-vdW-DF2 relaxation, 2 runs (4 atoms): 93 s (294 k-points, 4 steps) and 3.4 min (1,536 k-points, 3 steps) on 16 vCPUs (AMD EPYC).", "VASP, rev-vdW-DF2 single point with band energies (4 atoms, 648 k-points, bands at 165 k-points): 64 s on 16 vCPUs (AMD EPYC).", "Together these used 2.1 vCPU-hours."]}}